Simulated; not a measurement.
{"formula": "TmPO4", "space_group": "I4_1/amd", "property": "the thermal expansion, the Grüneisen parameter, and the volume and bulk modulus when warm", "method": {"name": "quasi-harmonic phonons, starting from the crystal as relaxed in r²SCAN", "program": "The DFT code; the learned potential PET-OMat", "settings": {"functional": "r2SCAN", "axes": false}, "run_in": "r²SCAN", "by_quantity": ["bulk modulus: r²SCAN, Reuss's bound at 300 K", "Grüneisen parameter: r²SCAN, quasi-harmonic to first order, at 300 K", "heat capacity: r²SCAN, quasi-harmonic to first order, at constant pressure, with the electrons' part, if any, at 300 K", "linear thermal expansion: r²SCAN, quasi-harmonic to first order, at 300 K; a mean over directions", "mean linear thermal expansion: r²SCAN, quasi-harmonic to first order; a mean over directions"], "in_general": "Phonons at a few wavevectors are calculated with the crystal pulled and pushed, after relaxing it in the chosen functional. Grüneisen's relation gives the expansion, at the volume of 0 K. Further anharmonicity and magnetic disorder are left out. For 50 simple crystals at 300 K, PBEsol and r²SCAN were typically 5–10% off measurement, and one time in ten a quarter off (Adachi, 2009; Corruccini and Gniewek, 1961; others). The DFT code gives the forces and stresses. Our own scripts take the compliance and the phonons by finite differences, and sum over the modes. Learned potentials, on structures that they relaxed, usually guide the choice of wavevectors and swelling.", "caveats": ["Learned potentials only chose its wavevectors and screened its stability.", "This first-order formula was chosen here over the full quasi-harmonic one because it matched measured expansions better, and this crystal may have been among those compared.", "Our PAW files hold the 4f electrons of Tm in the core, as those of a trivalent ion, so its 4f moments and levels are left out unless a method treats that shell by name."]}, "values": {"mean_linear_thermal_expansion_at_300_K_by_r²SCAN_in_10⁻⁶/K": 4.3, "mean_linear_thermal_expansion_from_300_to_1000_K_by_r²SCAN_in_10⁻⁶/K": 5.4, "mean_Grüneisen_parameter_at_300_K_by_r²SCAN": 0.84, "thermal_pressure_coefficient_at_300_K_by_r²SCAN_in_MPa/K": 2.0, "Reuss_bulk_modulus_at_300_K_by_r²SCAN_in_GPa": "153.4 (and 160.3 at 0 K without vibrations)", "heat_capacity_at_constant_pressure_at_300_K_by_r²SCAN_in_J/(K·mol_of_atoms)": 16.5, "volume_at_300_K_with_vibrations_by_r²SCAN_in_Å³_per_atom": "11.56 (and 11.47 without them)", "mean_linear_thermal_expansion_at_300_K_in_the_full_quasi-harmonic_approximation_by_r²SCAN_in_10⁻⁶/K": 4.4, "share_of_the_positive_part_of_the_expansion_at_300_K_that_modes_with_a_negative_Grüneisen_parameter_cancel_by_r²SCAN_in_%": 10}, "structure": {"origin_choice": 2, "cell": {"a": 6.803, "c": 5.947}, "sites": [["Tm", "4a", 0, 0.75, 0.125], ["P", "4b", 0, 0.25, 0.375], ["O", "16h", 0, 0.0735, 0.2129]], "relaxed_in": "r²SCAN", "starting_structure": "a measured one from the Crystallography Open Database"}, "notes_on_the_results": {"notes": ["Thermal expansion, quasi-harmonic to first order, in the DFT code with r²SCAN. The phonons are frozen waves at 3 special wavevectors, in supercells of up to 48 atoms, with the crystal pulled and pushed by up to 0.8%. As a check, a set that samples the zone more coarsely (2 special wavevectors, in supercells of up to 24 atoms) gives a mean coefficient of 4.5 × 10⁻⁶/K and a mean Grüneisen parameter of 0.88. Both sets were chosen by the learned potential PET-OMat, which gives 4.8 × 10⁻⁶/K for the mean coefficient, on a structure that the potential relaxed and DFT didn't.", "At 300 K the mean linear coefficient is 4.3 × 10⁻⁶/K. The mean coefficient is 1.9 at 100 K, 3.5 at 200 K, 4.8 at 400 K, 5.2 at 500 K, 5.6 at 700 K, 5.9 at 1000 K and 6.0 at 1300 K, and averages 5.4 from 300 to 1000 K. The modes and the stiffness are kept as at 0 K, so a real crystal's coefficient usually rises further when hot.", "At 300 K the coefficient is the mean Grüneisen parameter, 0.84, times the heat capacity, 2.37 J/(K cm³), over three times the bulk modulus, 155.3 GPa by Reuss's bound, all at the volume that zero-point motion gives at 0 K. The first two multiply to the thermal pressure coefficient, by which the pressure rises at fixed volume: 2.00 MPa/K. The full quasi-harmonic approximation, which lets the crystal soften as it swells and here, as a simplification, takes each frequency as a straight line in the strain, gives 4.4 × 10⁻⁶/K, and in insulators tends to overshoot.", "The lowest third of the modes, at 163 cm⁻¹ on average and with 47% of their kinetic energy on Tm, have a Grüneisen parameter of 0.84, and add 2.0 × 10⁻⁶/K to the mean coefficient. For the middle third (391 cm⁻¹, 85% on O) those are 0.94 and 1.8, and for the highest (893 cm⁻¹, 72% on O) 0.58 and 0.4. In the coarser set of wavevectors the parameters differ from these by up to 0.06, and the frequencies by up to 1%. Modes with a negative Grüneisen parameter cancel 10% of what the rest adds. In the coarser set that share is 8%.", "Zero-point motion changes the static crystal's volume by +0.59%, and warming to 300 K by a further +0.22%, which makes 11.56 Å³ per atom. That takes the bulk modulus from the static crystal's 160.3 GPa to 153.4. The heat capacity at 300 K is 16.5 J/(K·mol of atoms) at constant volume, and 16.5 at constant pressure.", "The calculated modes' frequencies follow, in cm⁻¹ at the volume of 0 K, with each one's Grüneisen parameter under an even pressure in brackets. At q = (1/2, 0, 0), which stands for 50.0% of the zone: 44 (−1.41), 83 (1.02), 128 (1.55), 135 (2.36), 136 (2.66), 140 (1.37), 170 (−1.71), 198 (0.43), 201 (2.46), 211 (−0.04), 231 (−0.36), 242 (0.59), 273 (1.25), 296 (1.19), 301 (2.43), 305 (1.93), 324 (1.62), 325 (0.88), 353 (0.29), 396 (0.24), 509 (0.44), 512 (0.11), 537 (0.38), 552 (0.37), 560 (0.31), 578 (0.34), 643 (0.52), 656 (0.53), 983 (0.87), 985 (0.86), 992 (0.87), 1019 (0.85), 1031 (0.77), 1055 (0.80), 1081 (0.80), 1116 (0.81). At q = (0, 0, 1/2), which stands for 25.0% of the zone: 2 × 82 (1.39), 2 × 120 (0.14), 157 (−2.40), 158 (1.16), 177 (0.88), 2 × 187 (0.42), 2 × 207 (2.37), 250 (−0.21), 282 (1.05), 2 × 299 (2.44), 317 (0.75), 338 (−0.14), 2 × 349 (1.12), 399 (0.25), 491 (0.42), 2 × 521 (0.16), 523 (0.63), 2 × 566 (0.31), 663 (0.51), 683 (0.52), 990 (0.88), 992 (0.88), 2 × 997 (0.83), 2 × 1020 (0.79), 1049 (0.84), 1181 (0.72). At q = (1/2, 1/2, 1/2), which stands for 25.0% of the zone: 2 × 120 (2.15), 2 × 129 (2.45), 2 × 172 (1.19), 2 × 172 (0.06), 2 × 197 (0.83), 2 × 236 (0.42), 2 × 295 (0.81), 2 × 309 (1.50), 2 × 325 (1.42), 2 × 375 (0.21), 2 × 508 (0.57), 2 × 539 (0.20), 2 × 559 (0.26), 2 × 668 (0.55), 2 × 978 (0.87), 2 × 1012 (0.84), 2 × 1021 (0.88), 2 × 1119 (0.73). Here q is in the reciprocal axes of the conventional cell.", "In DFT the crystal is stable at the wavevectors that were calculated, near the volume that zero-point motion gives it, and hasn't been tested elsewhere. It is stable throughout the zone in the learned potential PET-OMat, on a structure that the potential relaxed and DFT didn't. Left out are defects, melting and other changes of phase, and any anharmonicity beyond the modes' shift with strain."]}, "run_times": {"this_calculation": ["The learned potential PET-OMat, relaxation, and quasi-harmonic phonons in supercells (12-atom unit cell): 46 s on 4 vCPUs (Intel Xeon).", "r²SCAN single point, 28 runs: from 6 s (12 atoms, 192 k-points) to 21 s (24 atoms, 36 k-points) on 4 vCPUs (AMD EPYC), summing to 6.4 min.", "r²SCAN single point, 24 runs (48 atoms): from 11 s (16 k-points) to 1.7 min (3×3×3 k-mesh) on 16 vCPUs, summing to 13 min.", "Together these used 3.9 vCPU-hours."]}}